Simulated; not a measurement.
{"formula": "CoNiZn2", "space_group": "I4/mmm", "property": "orbital make-up of the electronic states", "method": {"name": "r²SCAN, with Löwdin's projections of the states", "program": "our DFT code", "known_error": "In our tests on 61 crystals, our DFT code and VASP agreed within 0.05 eV on a centre and 1 point on a share nine times in ten, but another choice of orbitals often changes a share by 10 to 60% of itself, and typically moves a centre by 0.1 eV, or by 0.3 for an early metal's d and 0.7 for a metal's p."}, "notes": ["Our DFT code projects the states on free atoms' orbitals, made orthogonal by Löwdin's method, and our own script averages over energy, so counts and shares are approximate.", "A shell's centre is the mean energy of the middle 80% of its filled states, over all its element's atoms, and its marks are the means around their 10% and 90% points. Its count includes its share of the bonds, so a formally empty shell has one too.", "In our tests against measurement (in arXiv:1505.05245 and arXiv:2007.11150), r²SCAN put the d states of Zn and Cd 1.6 to 3.2 eV too high.", "Energies are from the Fermi level, and states are counted down to −12 eV, or −17 for Zn 3d. A shell may have gaps between its marks, so its centre is a mean and needn't be a level. Weight in a distant band can pull a mark far out, and the centre too.", "Densities of states are of both spins, and are converged to about 5%, except beside narrow peaks and in dips. Those at the Fermi level are averaged over about 0.1 eV, so beside a steep edge they take in its tail.", "The rest of the states lies in shells that aren't named, such as most elements' outer s, or in no orbital, as between the atoms. Most metals' empty p shells aren't projected on, so their neighbours' counts and shares take in part of that weight.", "The remaining notes are on the crystal's structure and ground state.", "r²SCAN puts the magnetic metals Cr, Fe and Co too low in energy beside many of their compounds, so one that has been made can seem unstable, most of all where that element is among its competing phases.", "r²SCAN can give a metal moments that are too large, or that the real one lacks, and can choose the wrong order."], "caution": "The crystal's structure or ground state is in some doubt; see the notes after the results.", "structure": {"cell": {"a": 3.786, "c": 6.649}, "sites": [["Co", "2a", 0, 0, 0], ["Ni", "2b", 0, 0, 0.5], ["Zn", "4d", 0, 0.5, 0.25]], "relaxed_in": "r²SCAN", "starting_structure": "a calculated one from the Open Quantum Materials Database"}, "values": {"filled_shells": {"Co 3d": {"electrons_per_atom": 7.9, "centre_eV": -2.62, "lower_mark_eV": -4.5, "upper_mark_eV": -1.0}, "Ni 3d": {"electrons_per_atom": 9.1, "centre_eV": -1.85, "lower_mark_eV": -3.4, "upper_mark_eV": -1.0}, "Zn 3d": {"electrons_per_atom": 10.0, "centre_eV": -7.59, "lower_mark_eV": -8.1, "upper_mark_eV": -6.9}}, "states_at_the_fermi_level_per_eV_per_atom": 0.39, "mean_states_per_eV_per_atom_in_ranges_from_the_fermi_level": {"−1.5 to 0 eV": 0.97, "−0.3 to 0 eV": 0.33, "0 to 0.3 eV": 0.42, "0 to 1.5 eV": 0.51}, "shares_at_the_fermi_level_percent": {"Co 3d": 34, "Ni 3d": 34, "Zn 3d": 1, "the rest": 32}, "states_at_the_fermi_level_per_eV_per_atom_of_its_element": {"Co 3d": 0.52, "Ni 3d": 0.52, "Zn 3d": 0.008}}, "ground_state": {"method": "r²SCAN", "program": "our DFT code", "energy_above_hull_meV_per_atom": 60, "magnetic_order": "antiferromagnetic"}, "notes_on_the_results": {"notes": ["Within 1.5 eV of the Fermi level the density of states, per eV and atom and averaged over about 0.1 eV, is highest (2.09) at −1.35 eV. It stays above half of that from −2.73 to −0.88 eV, which reaches beyond those 1.5 eV. Within 1.5 eV of the Fermi level it is lowest (0.28) at −0.35 eV.", "The remaining notes are on the crystal's structure and ground state.", "The crystal's relaxation began in space group Fm-3m with 4 atoms in the primitive cell, and didn't keep that symmetry.", "The pattern of the opposed spins is in doubt, since the order that was lowest in rougher runs seems to lack a change of structure by which the ground state gained."]}, "run_times": {"this_property": ["Our DFT code, r²SCAN single point with density of states (8 atoms, 486 k-points, 2,890-point k-mesh for the density of states, spin-polarised): 26 s on 16 vCPUs (Intel Xeon)."]}}